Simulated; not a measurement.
{"formula": "MoCr5", "space_group": "Cmmm", "property": "Bader charges", "method": {"name": "r²SCAN, with Bader's analysis of the density", "program": "our DFT code", "known_error": "In our tests on over 100 crystals, our DFT code's and VASP's mean charges of an element differed by 0.01 e in the median, and by about 0.3 e at most, in perchlorates, where our DFT code's match a calculation with all the electrons."}, "notes": ["Sites are numbered by element in the order of the structure's list, and are given only where an element's atoms differ by 0.05 e or more.", "A Bader charge is not an oxidation state: in a salt it's usually smaller, and in an alloy it also counts how the atoms share the space.", "Our own script averages the atoms' charges, and gives any maximum of the density on a bond between two like atoms of a non-metal or metalloid to those atoms.", "Electrons between the atoms, as in an electride, count as an atom's unless the density has a maximum there.", "The remaining notes are on the crystal's structure and ground state.", "r²SCAN puts the magnetic metals Cr, Fe and Co too low in energy beside many of their compounds, so one that has been made can seem unstable, most of all where that element is among its competing phases.", "r²SCAN can give a metal moments that are too large, or that the real one lacks, and can choose the wrong order.", "r²SCAN's large moments on Cr made several metals' volumes over 5% too large in our tests."], "values": {"mean_charges_e": {"Mo": -0.42, "Cr": 0.08}, "charges_of_unlike_sites_e": {"Cr1": 0.14, "Cr2": 0.07, "Cr3": 0.07}, "mean_basin_volumes_Å3": {"Mo": 16.9, "Cr": 12.6}}, "structure": {"cell": {"a": 2.993, "b": 12.683, "c": 4.219}, "sites": [["Mo", "2a", 0, 0, 0], ["Cr", "2c", 0.5, 0, 0.5], ["Cr", "4i", 0, 0.3326, 0], ["Cr", "4j", 0, 0.1689, 0.5]], "relaxed_in": "r²SCAN", "starting_structure": "a calculated one from the Alexandria database"}, "ground_state": {"method": "r²SCAN", "program": "our DFT code", "energy_above_hull_meV_per_atom": 80, "magnetic_order": "antiferromagnetic"}, "run_times": {"this_property": ["Our DFT code, r²SCAN single point with Bader charges (12 atoms, 540 k-points, spin-polarised): 25 s on 16 vCPUs (AMD EPYC)."]}}